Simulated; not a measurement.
{"formula": "Na3La2CeTe6", "space_group": "C2/m", "property": "altermagnetism and spin splitting", "method": {"name": "r²SCAN+rVV10", "program": "dft", "known_error": "Its classing of a given order agreed with a second analysis for all 137 antiferromagnets in our tests, so it is as sure as the calculated order and structure."}, "notes": ["These values belong to the calculated collinear order, which may well not be the real one, and another order would have others.", "The values leave out spin–orbit coupling.", "The remaining notes are on the crystal's structure and ground state.", "r²SCAN leaves the 4f electron of trivalent Ce at the Fermi level, which can make an insulator a metal. A partly filled 4f shell has several states in r²SCAN, and a calculation can end in one that is up to 0.1 eV per atom above the lowest.", "r²SCAN+rVV10 can choose the wrong magnetic order, or give one to a crystal that really has none."], "caution": "The crystal's structure or ground state is in some doubt; see the notes after the results.", "structure": {"cell": {"a": 7.974, "b": 13.811, "c": 7.856, "beta": 109.78}, "sites": [["Na", "2a", 0, 0, 0], ["Na", "4g", 0, 0.333, 0], ["La", "4h", 0, 0.1666, 0.5], ["Ce", "2d", 0, 0.5, 0.5], ["Te", "4i", 0.2506, 0, 0.745], ["Te", "8j", 0.2472, 0.3345, 0.7452]], "relaxed_in": "r²SCAN+rVV10", "starting_structure": "a calculated one from the Alexandria database"}, "values": {"is_altermagnet": false, "largest_spin_moment_within_a_sphere_μB": 1.04}, "ground_state": {"method": "r²SCAN+rVV10", "program": "dft", "energy_above_hull_meV_per_atom": 0, "magnetic_order": "antiferromagnetic", "kind_of_order_is_decided_in_this_method": false}, "notes_on_the_results": {"notes": ["In the calculated order, spins are parallel out to 7.86 Å, and opposed in 2/3 of the Ce–Ce pairs at 7.97 Å and in all at 9.11 Å. The real crystal's pattern can be another.", "It isn't an altermagnet, since a translation takes one spin's atoms to the other's, which makes the two spins' bands the same at every k-point. None of the orders that were searched is one.", "The remaining notes are on the crystal's structure and ground state.", "The magnetic order is undecided, since the lowest states are too close to rank with confidence. The spins lie 7.9 Å or more apart and hardly couple, so they would be paramagnetic at all but the lowest temperatures.", "Beside the open 4f shell of trivalent Ce, the gap in r²SCAN+rVV10 usually opens at the 4f levels, and one of this size was typically a third of HSE06's in our tests."]}}